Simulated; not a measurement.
{"subject": "Diffusion of Se along the coincidence interface of Cu(111) with β-Si3N4(0001)", "series": ["Solutes and the host's own atoms diffusing along the coincidence interface of Cu(111) with β-Si3N4(0001), in which the moving element changes", "Diffusion of Se along interfaces of Cu (fcc), in which the liner or cap changes"], "method": "Plane-wave PAW r²SCAN, at a cutoff of 510 eV, with no spin–orbit coupling, zero-point energy, tunnelling or entropy. The periodic cell has 116 sites and one defect, 7.6 Å from its images. Its size is fixed, as are the atoms at its second interface, 14.0 Å away through the Cu and 11.9 Å on the other side. The perfect crystal's cell has 108 sites, and meshes that are about as dense. A learned potential proposed the defect's forms and the hops between them, some of several atoms at once, from 4.5 Å into the Cu, where heights are negative, to 1.0 Å beyond the interface. The guest wasn't tried on the sites of the Si3N4 or inside that, where it may lie lower. An optimiser of ours then relaxed on r²SCAN's forces the forms that might be lowest, and the forms and saddles of the lowest routes, aiming at 0.03 eV/Å, on 6 k-points and with a Gaussian smearing of 0.25 eV. Those runs had no spin. It passed by those of the host's hops that the potential, corrected by the case's DFT results, put about 0.3 eV or more under their route's top. Hops in which atoms pass from site to site in a ring round the cell were left out. Each relaxed hop was traced from end to end, in steps that move no atom by more than about 1 Å, so a short one may have no points but its ends and its top. No frequencies were calculated. Each energy is a single point on 42 k-points, with a search for lower electronic states, extrapolated from a smearing of 0.15 eV. There the program solves a few k-points and interpolates to the rest, and the search's trials take a coarser mesh. The other methods are such single points on r²SCAN's deciding structures, on 42 k-points, scaled to their own volume of Cu: PBEsol (480 eV, lengths × 0.9964) and RPBE (480 eV, lengths × 1.0269). Lengths, charges and moments are r²SCAN's. A route is a chain of hops that carries Se on without end, at least partly along the named direction, and its migration barrier is its highest point over that defect's lowest form. A guest and its vacancy or extra atom travel together, within about half the cell's width, so routes on which they part are left out. Each activation energy counts from the lowest state in its own cell, so where the interface binds the mover it can have a higher one than the crystal and still carry more. An activation energy adds the cost of forming that defect from the lowest state of Se in the same cell, with the host's atoms taken from or given to the perfect crystal.", "known_errors": "In random cases without a gap, a second search, twice as hard and on another potential, changed the easiest direction's value by 0.03 eV on average (2% of the mean value), and by over 0.1 eV in 4 of 32, and the other direction's by 0.02 eV on average (1% of the mean value), and by over 0.1 eV in 3 of 32. In tests, mostly of metals' grain boundaries, a new search in a cell of about twice the area changed the easiest direction's value by 0.15 eV on average (8% of the mean value), and by over 0.1 eV in 7 of 12, and the other direction's by 0.13 eV on average (6% of the mean value), and by over 0.1 eV in 3 of 11. One ordered boundary or interface at 0 K isn't a real one, which is more disordered and has many routes.", "lab_check": "This sort missed its lab check, of activation energies along wires' interfaces. Differences between liners or caps were off by 0.39 eV, or 128% of their measured size. Real liners and caps are often amorphous, and ours are crystals.", "clean_interface": {"method": "r²SCAN", "surface_cells_of_wire_and_partner": [9, 1], "angle_between_their_shortest_lattice_vectors_deg": 0.0, "wire_strain_percent": 0, "partner_principal_strains_percent": [-0.3, -0.3], "wire_thickness_A": 14.0, "partner_thickness_A": 11.8, "wire_atoms_in_a_full_layer": 9, "wire_atoms_added_at_the_interface": -3, "wires_outer_layers": [{"atoms": 6, "spacing_from_the_partners_first_layer_A": 1.36}], "pairs_across_the_interface": {"Cu-N": {"shortest_A": 2.0, "within_2.44_A": {"pairs_per_nm2": 12.0, "mean_A": 2.01}}, "Cu-Si": {"shortest_A": 2.43, "within_2.92_A": {"pairs_per_nm2": 12.0, "mean_A": 2.51}}}, "work_of_parting_one_layer_within_the_wire_J_m2": 2.68, "found_by": "learned potentials' searches over translations and the number of the wire's atoms, with the lowest forms relaxed in r²SCAN. The orientation and termination were chosen, and the interface was kept sharp."}, "doubts": ["Some of these results are doubtful; see the notes after them."], "in_the_perfect_crystal": [{"defect": "Se on a site", "searched": {"PET-MAD": {"starts": 5, "forms": 1}, "r²SCAN": {"forms": 1}}, "forms": [{"form": "A", "Se": {"neighbours_A": {"Cu": [2.59, 2.59, 2.59, 2.59, 2.59, 2.6, 2.6, 2.6, 2.6, 2.6, 2.6, 2.6]}, "next_atom_beyond_those_A": 3.6, "Voronoi_volume_A3": 12.3, "from_the_nearest_Cu_site_A": 0.0, "Bader_charge_e": -0.54}, "over_the_lowest_form_eV": {"r²SCAN": 0.0}}], "lowest_form_over_the_lowest_state_of_Se_here_eV": {"r²SCAN": 0.0, "PBEsol": 0.0, "RPBE": 0.0}}, {"defect": "Se in place of Cu, with one Cu vacancy", "searched": {"PET-MAD": {"starts": 20, "forms": 5, "paths": 9}, "r²SCAN": {"forms": 1, "paths": 2, "further_tops_looked_at": 1}}, "forms": [{"form": "A", "Se": {"neighbours_A": {"Cu": [2.5, 2.5, 2.51, 2.51, 2.58, 2.6, 2.68, 2.68, 2.69, 2.69, 2.73]}, "next_atom_beyond_those_A": 3.45, "Voronoi_volume_A3": 13.5, "from_the_nearest_Cu_site_A": 0.19, "Bader_charge_e": -0.53}, "emptiest_Cu_site_before_it_was_emptied": {"neighbours_A": {"Cu": [2.53, 2.53, 2.53, 2.53, 2.53, 2.53, 2.53, 2.53, 2.53, 2.53, 2.53, 2.53]}, "next_atom_beyond_those_A": 3.58, "Voronoi_volume_A3": 11.4}, "nearest_atom_to_that_site_now_A": 2.33, "Se_to_that_A": 2.33, "over_the_lowest_form_eV": {"r²SCAN": 0.0}}], "lowest_form_over_the_lowest_state_of_Se_here_eV": {"r²SCAN": 0.7, "PBEsol": 0.83, "RPBE": 0.63}, "main_hops": [{"hop": 1, "between_forms": ["A", "A"], "atoms_that_move_A": [["Se", 2.14]], "Se_at_the_top": {"neighbours_A": {"Cu": [2.36, 2.36, 2.36, 2.36, 2.79, 2.79, 2.8, 2.81]}, "next_atom_beyond_those_A": 3.35, "Voronoi_volume_A3": 15.1, "Bader_charge_e": -0.49}, "top_over_its_two_ends_eV": {"r²SCAN": [0.35, 0.35]}, "top_over_the_lowest_form_eV": {"r²SCAN": 0.35}}, {"hop": 2, "between_forms": ["A", "A"], "atoms_that_move_A": [["Cu", 2.59]], "Cu_at_the_top": {"neighbours_A": {"Cu": [2.29, 2.36, 2.37, 2.65, 2.65, 2.87, 2.88], "Se": [2.34]}, "next_atom_beyond_those_A": 3.24, "Voronoi_volume_A3": 14.6, "Bader_charge_e": 0.15}, "top_over_its_two_ends_eV": {"r²SCAN": [0.88, 0.88]}, "top_over_the_lowest_form_eV": {"r²SCAN": 0.88}}], "lowest_route_in_any_direction": {"hops_in_a_repeat": 4, "repeat_A": 2.53, "highest_hop": 2, "migration_barrier_eV": {"r²SCAN": 0.88, "PBEsol": 0.91, "RPBE": 0.76}}}, {"defect": "Se as an interstitial, or on a site beside an interstitial Cu atom", "not_calculated": "The learned potential put this defect's forms, and any routes that it found, over 1 eV above another's."}], "at_the_interface": [{"defect": "Se on a site", "searched": {"PET-MAD": {"starts": 21, "forms": 5}, "r²SCAN": {"forms": 2}}, "forms": [{"form": "A", "Se": {"height_A": -2.69, "neighbours_A": {"Cu": [2.47, 2.48, 2.54, 2.58, 2.58, 2.6, 2.6, 2.63, 2.68, 2.69]}, "next_atom_beyond_those_A": 3.48, "Voronoi_volume_A3": 14.1, "from_the_nearest_Cu_site_A": 0.18, "Bader_charge_e": -0.55}, "over_the_lowest_form_eV": {"r²SCAN": 0.0}}], "lowest_form_over_the_lowest_state_of_Se_here_eV": {"r²SCAN": 0.0, "PBEsol": 0.0, "RPBE": 0.0}}, {"defect": "Se in place of Cu, with one Cu vacancy", "searched": {"PET-MAD": {"starts": 102, "forms": 70, "paths": 201}, "r²SCAN": {"forms": 14, "paths": 6, "further_tops_looked_at": 4}}, "forms": [{"form": "A", "Se": {"height_A": -2.74, "neighbours_A": {"Cu": [2.42, 2.46, 2.46, 2.56, 2.61, 2.65, 2.72, 2.76, 2.83]}, "next_atom_beyond_those_A": 3.41, "Voronoi_volume_A3": 15.8, "from_the_nearest_Cu_site_A": 0.31, "Bader_charge_e": -0.55}, "emptiest_Cu_site_before_it_was_emptied": {"height_A": -2.75, "neighbours_A": {"Cu": [2.49, 2.49, 2.51, 2.51, 2.51, 2.51, 2.51, 2.51, 2.52, 2.56]}, "next_atom_beyond_those_A": 3.47, "Voronoi_volume_A3": 13.0}, "nearest_atom_to_that_site_now_A": 2.2, "Se_to_that_A": 2.2, "over_the_lowest_form_eV": {"r²SCAN": 0.0}}, {"form": "B", "Se": {"height_A": -1.53, "neighbours_A": {"Cu": [2.41, 2.49, 2.52, 2.59], "Si": [2.43]}, "next_atom_beyond_those_A": 2.94, "Voronoi_volume_A3": 17.4, "from_the_nearest_Cu_site_A": 1.43, "Bader_charge_e": -0.72}, "emptiest_Cu_site_before_it_was_emptied": {"height_A": -0.68, "neighbours_A": {"N": [2.01]}, "next_atom_beyond_those_A": 2.46, "Voronoi_volume_A3": 12.8}, "nearest_atom_to_that_site_now_A": 1.64, "Se_to_that_A": 1.64, "over_the_lowest_form_eV": {"r²SCAN": 0.01}}, {"form": "C", "Se": {"height_A": -2.74, "neighbours_A": {"Cu": [2.41, 2.47, 2.53, 2.56, 2.58, 2.6, 2.69, 2.73, 2.88]}, "next_atom_beyond_those_A": 3.45, "Voronoi_volume_A3": 15.8, "from_the_nearest_Cu_site_A": 0.25, "Bader_charge_e": -0.55}, "emptiest_Cu_site_before_it_was_emptied": {"height_A": -2.75, "neighbours_A": {"Cu": [2.49, 2.49, 2.51, 2.51, 2.51, 2.51, 2.51, 2.51, 2.52, 2.56]}, "next_atom_beyond_those_A": 3.47, "Voronoi_volume_A3": 13.0}, "nearest_atom_to_that_site_now_A": 2.28, "Se_to_that_A": 2.28, "over_the_lowest_form_eV": {"r²SCAN": 0.04}}, {"form": "D", "Se": {"height_A": -2.7, "neighbours_A": {"Cu": [2.52, 2.52, 2.52, 2.57, 2.58, 2.59, 2.59, 2.59, 2.63]}, "next_atom_beyond_those_A": 3.48, "Voronoi_volume_A3": 14.7, "from_the_nearest_Cu_site_A": 0.06, "Bader_charge_e": -0.55}, "emptiest_Cu_site_before_it_was_emptied": {"height_A": -2.71, "neighbours_A": {"Cu": [2.5, 2.5, 2.51, 2.51, 2.52, 2.53, 2.53, 2.54, 2.54, 2.55, 2.55, 2.56]}, "next_atom_beyond_those_A": 3.55, "Voronoi_volume_A3": 11.4}, "nearest_atom_to_that_site_now_A": 2.41, "Se_to_that_A": 2.54, "over_the_lowest_form_eV": {"r²SCAN": 0.47}}, {"form": "E", "Se": {"height_A": -2.56, "neighbours_A": {"Cu": [2.5, 2.51, 2.52, 2.53, 2.56, 2.63, 2.65, 2.66, 2.69, 2.71, 2.73]}, "next_atom_beyond_those_A": 3.52, "Voronoi_volume_A3": 13.8, "from_the_nearest_Cu_site_A": 0.19, "Bader_charge_e": -0.58}, "emptiest_Cu_site_before_it_was_emptied": {"height_A": -0.68, "neighbours_A": {"N": [2.01]}, "next_atom_beyond_those_A": 2.46, "Voronoi_volume_A3": 12.8}, "nearest_atom_to_that_site_now_A": 2.09, "Se_to_that_A": 2.35, "over_the_lowest_form_eV": {"r²SCAN": 0.63}}, {"form": "F", "Se": {"height_A": -2.53, "neighbours_A": {"Cu": [2.44, 2.47, 2.51, 2.56, 2.57, 2.58, 2.66, 2.71, 2.72, 2.73, 2.75]}, "next_atom_beyond_those_A": 3.52, "Voronoi_volume_A3": 13.7, "from_the_nearest_Cu_site_A": 0.25, "Bader_charge_e": -0.55}, "emptiest_Cu_site_before_it_was_emptied": {"height_A": -0.68, "neighbours_A": {"N": [2.01]}, "next_atom_beyond_those_A": 2.46, "Voronoi_volume_A3": 12.8}, "nearest_atom_to_that_site_now_A": 2.1, "Se_to_that_A": 2.29, "over_the_lowest_form_eV": {"r²SCAN": 0.69}}, {"form": "G", "Se": {"height_A": -2.61, "neighbours_A": {"Cu": [2.37, 2.46, 2.55, 2.56, 2.57, 2.58, 2.62, 2.66, 2.69, 2.83, 2.91]}, "next_atom_beyond_those_A": 3.46, "Voronoi_volume_A3": 13.5, "from_the_nearest_Cu_site_A": 0.23, "Bader_charge_e": -0.56}, "emptiest_Cu_site_before_it_was_emptied": {"height_A": -2.75, "neighbours_A": {"Cu": [2.49, 2.49, 2.51, 2.51, 2.51, 2.51, 2.51, 2.51, 2.52, 2.56]}, "next_atom_beyond_those_A": 3.47, "Voronoi_volume_A3": 13.0}, "nearest_atom_to_that_site_now_A": 2.34, "Se_to_that_A": 2.34, "over_the_lowest_form_eV": {"r²SCAN": 0.77}}], "lowest_form_over_the_lowest_state_of_Se_here_eV": {"r²SCAN": 0.38, "PBEsol": 0.49, "RPBE": 0.24}, "main_hops": [{"hop": 1, "between_forms": ["D", "G"], "atoms_that_move_A": [["Se", 2.36]], "Se_at_the_top": {"height_A": -2.75, "neighbours_A": {"Cu": [2.31, 2.33, 2.37, 2.39, 2.73, 2.73, 2.77]}, "next_atom_beyond_those_A": 3.2, "Voronoi_volume_A3": 15.6, "Bader_charge_e": -0.5}, "top_over_its_two_ends_eV": {"r²SCAN": [0.73, 0.43]}, "top_over_the_lowest_form_eV": {"r²SCAN": 1.2}}, {"hop": 2, "between_forms": ["E", "F"], "atoms_that_move_A": [["Cu", 2.82]], "Cu_at_the_top": {"height_A": -0.21, "neighbours_A": {"N": [2.21, 2.29, 2.6], "Se": [2.42], "Cu": [2.46, 2.52], "Si": [2.69]}, "next_atom_beyond_those_A": 3.03, "Voronoi_volume_A3": 14.6, "Bader_charge_e": 0.56}, "top_over_its_two_ends_eV": {"r²SCAN": [0.8, 0.74]}, "top_over_the_lowest_form_eV": {"r²SCAN": 1.43}}], "lowest_route_along_[-101]": {"hops_in_a_repeat": 12, "repeat_A": {"[-101]": 3.79, "[1-21]": 6.57}, "highest_hop": 2, "migration_barrier_eV": {"r²SCAN": 1.43, "PBEsol": 1.45, "RPBE": 1.34}}, "lowest_route_along_[1-21]": {"hops_in_a_repeat": 12, "repeat_A": {"[-101]": 3.79, "[1-21]": 6.57}, "highest_hop": 2, "migration_barrier_eV": {"r²SCAN": 1.43, "PBEsol": 1.45, "RPBE": 1.34}}}, {"defect": "Se as an interstitial, or on a site beside an interstitial Cu atom", "searched": {"PET-MAD": {"starts": 177, "forms": 26, "paths": 80}, "r²SCAN": {"forms": 7, "paths": 4}}, "forms": [{"form": "A", "Se": {"height_A": -2.69, "neighbours_A": {"Cu": [2.48, 2.54, 2.55, 2.6, 2.6, 2.62, 2.65, 2.68, 2.68, 2.7, 2.76]}, "next_atom_beyond_those_A": 3.53, "Voronoi_volume_A3": 13.9, "from_the_nearest_Cu_site_A": 0.12, "Bader_charge_e": -0.54}, "Cu_atom_farthest_off_a_site": {"height_A": -1.2, "neighbours_A": {"N": [2.08], "Si": [2.21], "Cu": [2.27, 2.35, 2.46, 2.49, 2.65, 2.66]}, "next_atom_beyond_those_A": 2.76, "Voronoi_volume_A3": 11.9, "from_the_nearest_Cu_site_A": 1.88}, "Se_to_that_A": 2.76, "host_atoms_well_off_their_sites": 1, "over_the_lowest_form_eV": {"r²SCAN": 0.0}}, {"form": "B", "Se": {"height_A": -0.97, "neighbours_A": {"Cu": [2.3, 2.34, 2.48], "Si": [2.35]}, "next_atom_beyond_those_A": 2.83, "Voronoi_volume_A3": 15.5, "from_the_nearest_Cu_site_A": 0.86, "Bader_charge_e": -0.78}, "Cu_atom_farthest_off_a_site": {"height_A": -1.2, "neighbours_A": {"N": [2.13], "Si": [2.24], "Cu": [2.29, 2.34, 2.45, 2.47, 2.6, 2.67, 2.68]}, "next_atom_beyond_those_A": 2.92, "Voronoi_volume_A3": 11.9, "from_the_nearest_Cu_site_A": 1.84}, "Se_to_that_A": 3.44, "host_atoms_well_off_their_sites": 1, "over_the_lowest_form_eV": {"r²SCAN": 0.01}}, {"form": "C", "Se": {"height_A": -1.11, "neighbours_A": {"Cu": [2.35, 2.38, 2.5, 2.51, 2.58, 2.59, 2.61, 2.69], "N": [2.77]}, "next_atom_beyond_those_A": 3.2, "Voronoi_volume_A3": 13.9, "from_the_nearest_Cu_site_A": 0.58, "Bader_charge_e": -0.45}, "Cu_atom_farthest_off_a_site": {"height_A": -1.18, "neighbours_A": {"N": [2.02], "Si": [2.27], "Cu": [2.28, 2.33]}, "next_atom_beyond_those_A": 2.61, "Voronoi_volume_A3": 12.7, "from_the_nearest_Cu_site_A": 1.83}, "Se_to_that_A": 2.61, "host_atoms_well_off_their_sites": 1, "over_the_lowest_form_eV": {"r²SCAN": 0.3}}], "lowest_form_over_the_lowest_state_of_Se_here_eV": {"r²SCAN": 0.84, "PBEsol": 0.84, "RPBE": 0.42}, "main_hops": [{"hop": 1, "between_forms": ["C", "C"], "atoms_that_move_A": [["Cu", 2.1], ["Cu", 2.06], ["Se", 2.03]], "Se_at_the_top": {"height_A": -1.12, "neighbours_A": {"Cu": [2.31, 2.31, 2.32, 2.35, 2.37, 2.38]}, "next_atom_beyond_those_A": 2.86, "Voronoi_volume_A3": 12.6, "Bader_charge_e": -0.46}, "top_over_its_two_ends_eV": {"r²SCAN": [0.99, 0.99]}, "top_over_the_lowest_form_eV": {"r²SCAN": 1.28}}], "lowest_route_along_[-101]": {"hops_in_a_repeat": 6, "repeat_A": {"[-101]": 3.79, "[1-21]": 6.57}, "highest_hop": 1, "migration_barrier_eV": {"r²SCAN": 1.28, "PBEsol": 1.37, "RPBE": 1.1}}, "lowest_route_along_[1-21]": {"hops_in_a_repeat": 6, "repeat_A": {"[-101]": 3.79, "[1-21]": 6.57}, "highest_hop": 1, "migration_barrier_eV": {"r²SCAN": 1.28, "PBEsol": 1.37, "RPBE": 1.1}}}], "result": {"in the perfect crystal": {"carried_in_r²SCAN_by": "Se in place of Cu, with one Cu vacancy", "activation_energy_eV": {"r²SCAN": 1.58, "PBEsol": 1.74, "RPBE": 1.39}}, "along [-101]": {"carried_in_r²SCAN_by": "Se in place of Cu, with one Cu vacancy", "activation_energy_eV": {"r²SCAN": 1.81, "PBEsol": 1.94, "RPBE": 1.52}}, "along [1-21]": {"carried_in_r²SCAN_by": "Se in place of Cu, with one Cu vacancy", "activation_energy_eV": {"r²SCAN": 1.81, "PBEsol": 1.94, "RPBE": 1.52}}, "segregation_energy_eV_negative_if_bound": {"r²SCAN": -0.88, "PBEsol": -0.79, "RPBE": -0.73}, "easiest_top_over_the_lowest_state_in_the_perfect_crystal_eV": {"r²SCAN": 0.93, "PBEsol": 1.15, "RPBE": 0.79}, "easiest_direction_less_the_perfect_crystal_eV": {"r²SCAN": 0.23, "PBEsol": 0.2, "RPBE": 0.13}, "agreement": "The methods agree on the sign. In r²SCAN, PBEsol and RPBE the activation energy is higher along the interface. They span 0.10 eV, or 43% of the largest.", "with_the_segregation_energy_counted": {"about": "That difference plus the segregation energy is the change in the activation energy of the flux of Se, while it's dilute and in equilibrium with the perfect crystal. A strongly bound one soon fills its sites, and then gains less.", "easiest_direction_less_the_perfect_crystal_eV": {"r²SCAN": -0.65, "PBEsol": -0.59, "RPBE": -0.6}, "agreement": "The methods agree on the sign. In r²SCAN, PBEsol and RPBE that flux has a lower activation energy along the interface. They span 0.06 eV, or 9% of the largest."}, "log10_rates": {"about": "The common logarithm of (kT/h) exp(−E/kT), per second, with that activation energy as E. The prefactor is assumed, and entropies and correlation are left out, so it may be off by a few powers of ten.", "at_100_C": {"easiest direction": {"r²SCAN": -11.6, "PBEsol": -13.3, "RPBE": -7.6, "spread": 5.7}, "perfect crystal": {"r²SCAN": -8.4, "PBEsol": -10.6, "RPBE": -5.9, "spread": 4.7}}, "at_400_C": {"easiest direction": {"r²SCAN": -0.4, "PBEsol": -1.4, "RPBE": 1.8, "spread": 3.2}, "perfect crystal": {"r²SCAN": 1.3, "PBEsol": 0.1, "RPBE": 2.7, "spread": 2.6}}}}, "structures": {"of": "Se in place of Cu, with one Cu vacancy, at the interface, relaxed in r²SCAN", "cell_A": [[7.5849, 0.0, 0.0], [-3.7924, 6.5687, 0.0], [0.0, 0.0, 25.8632]], "interface_at_z_A": 12.93, "symbols": "Si Si Si N N N N Si Si Si N N N N Cu Cu Cu Cu Cu Cu Cu Cu Cu Si Si Si N N N N Si Si Si N N N N Si Si Si N N N N Si Si Si N N N N Si Si Si N N N N Si Si Si N N N N Cu Cu Cu Cu Cu Cu Cu Cu Cu Cu Cu Cu Cu Cu Cu Cu Cu Cu Cu Cu Cu Cu Cu Cu Cu Cu Cu Cu Cu Cu Cu Cu Cu Cu Cu Cu Cu Cu Cu Cu Cu Cu Cu Cu Cu Cu Cu Cu Cu Se", "lowest_form_A": [[0.22, 2.67, 22.4], [1.38, 5.42, 22.4], [-1.58, 5.06, 22.4], [0.01, 4.39, 22.44], [6.22, 1.98, 22.35], [2.78, 4.4, 22.35], [2.4, 0.21, 22.35], [3.6, 3.95, 23.8], [2.38, 1.15, 23.8], [5.42, 1.49, 23.8], [3.8, 2.2, 23.8], [-2.41, 4.61, 23.84], [1.02, 2.18, 23.84], [1.41, 6.37, 23.84], [2.53, 3.04, 25.83], [1.3, 5.21, 25.47], [3.7, 0.68, 25.83], [5.16, 2.87, 25.83], [3.75, 5.14, 25.85], [6.37, 0.77, 25.85], [0.07, 2.86, 25.47], [-1.35, 5.09, 25.47], [1.28, 0.68, 25.85], [0.3, 2.64, 13.61], [1.39, 5.49, 13.59], [-1.59, 4.99, 13.62], [0.04, 4.37, 13.46], [6.25, 2.06, 13.67], [2.74, 4.39, 13.63], [2.48, 0.13, 13.66], [3.59, 3.91, 15.07], [2.44, 1.13, 15.07], [5.41, 1.52, 15.08], [3.81, 2.19, 14.99], [-2.4, 4.59, 15.11], [1.04, 2.16, 15.12], [1.42, 6.37, 15.11], [0.22, 2.66, 16.55], [1.4, 5.41, 16.55], [-1.57, 5.06, 16.55], [0.02, 4.38, 16.51], [6.22, 1.96, 16.55], [2.8, 4.39, 16.54], [2.41, 0.21, 16.55], [3.61, 3.91, 18.0], [2.42, 1.16, 18.0], [5.39, 1.5, 18.0], [3.81, 2.19, 17.99], [-2.4, 4.61, 18.01], [1.02, 2.17, 18.01], [1.42, 6.35, 18.01], [0.21, 2.67, 19.47], [1.4, 5.41, 19.47], [-1.57, 5.07, 19.47], [0.01, 4.38, 19.47], [6.22, 1.96, 19.46], [2.8, 4.4, 19.45], [2.4, 0.22, 19.46], [3.61, 3.91, 20.91], [2.41, 1.17, 20.91], [5.38, 1.5, 20.91], [3.8, 2.19, 20.93], [-2.4, 4.62, 20.92], [1.01, 2.18, 20.92], [1.41, 6.35, 20.92], [3.79, 2.21, 1.99], [2.48, 4.43, 1.96], [1.25, 6.58, 1.95], [-1.23, 2.23, 1.97], [-2.52, 4.4, 1.95], [0.0, 0.02, 2.01], [1.26, 2.22, 1.95], [-0.0, 4.4, 1.67], [-1.27, 6.54, 1.97], [5.05, 1.5, 4.02], [3.77, 3.7, 4.01], [2.5, 5.88, 4.03], [-0.01, 1.5, 4.03], [-1.26, 3.7, 3.98], [-2.54, 5.87, 4.04], [2.51, 1.49, 4.02], [1.23, 3.7, 3.98], [-0.01, 5.86, 3.98], [-0.03, 2.97, 6.08], [-1.29, 5.17, 6.07], [1.23, 0.8, 6.1], [2.49, 2.98, 6.07], [1.23, 5.16, 6.07], [3.77, 0.77, 6.07], [5.04, 2.98, 6.06], [3.76, 5.17, 6.08], [6.29, 0.78, 6.09], [1.24, 2.26, 8.17], [-0.08, 4.48, 8.1], [2.5, 0.08, 8.17], [3.77, 2.23, 8.12], [2.51, 4.46, 8.14], [5.02, 0.07, 8.15], [6.27, 2.23, 8.15], [-2.58, 4.45, 8.13], [-0.04, 0.08, 8.17], [2.54, 1.49, 10.22], [5.0, 1.49, 10.22], [3.83, 3.67, 10.22], [2.49, 5.92, 10.25], [-0.04, 1.51, 10.27], [-1.34, 3.74, 10.17], [-2.55, 5.91, 10.21], [2.52, 2.92, 12.28], [6.27, 0.63, 12.27], [5.14, 2.96, 12.26], [3.98, 5.13, 12.25], [1.22, 0.84, 12.27], [3.81, 0.66, 12.23], [1.08, 3.91, 10.19]], "top_of_the_easiest_route_A": [[0.22, 2.67, 22.4], [1.38, 5.42, 22.4], [-1.58, 5.06, 22.4], [0.01, 4.39, 22.44], [6.22, 1.98, 22.35], [2.78, 4.4, 22.35], [2.4, 0.21, 22.35], [3.6, 3.95, 23.8], [2.38, 1.15, 23.8], [5.42, 1.49, 23.8], [3.8, 2.2, 23.8], [-2.41, 4.61, 23.84], [1.02, 2.18, 23.84], [1.41, 6.37, 23.84], [2.53, 3.04, 25.83], [1.3, 5.21, 25.47], [3.7, 0.68, 25.83], [5.16, 2.87, 25.83], [3.75, 5.14, 25.85], [6.37, 0.77, 25.85], [0.07, 2.86, 25.47], [-1.35, 5.09, 25.47], [1.28, 0.68, 25.85], [0.21, 2.62, 13.6], [1.44, 5.42, 13.59], [-1.61, 5.06, 13.62], [0.02, 4.38, 13.44], [6.16, 2.04, 13.66], [2.74, 4.32, 13.66], [2.36, 0.2, 13.67], [3.59, 3.91, 15.08], [2.34, 1.13, 15.1], [5.36, 1.5, 15.07], [3.75, 2.16, 14.96], [-2.4, 4.58, 15.12], [0.98, 2.18, 15.12], [1.39, 6.35, 15.09], [0.17, 2.67, 16.56], [1.39, 5.4, 16.55], [-1.59, 5.06, 16.56], [-0.01, 4.38, 16.53], [6.17, 1.96, 16.55], [2.79, 4.38, 16.55], [2.36, 0.21, 16.57], [3.59, 3.9, 18.01], [2.39, 1.16, 18.01], [5.36, 1.5, 18.0], [3.78, 2.18, 17.98], [-2.42, 4.6, 18.02], [0.98, 2.17, 18.01], [1.4, 6.34, 18.0], [0.19, 2.67, 19.47], [1.38, 5.41, 19.47], [-1.59, 5.06, 19.47], [-0.0, 4.38, 19.47], [6.2, 1.96, 19.46], [2.78, 4.39, 19.46], [2.38, 0.22, 19.46], [3.6, 3.91, 20.91], [2.4, 1.17, 20.91], [5.38, 1.5, 20.91], [3.79, 2.19, 20.93], [-2.41, 4.61, 20.93], [1.0, 2.18, 20.92], [1.4, 6.35, 20.92], [3.82, 2.21, 1.98], [2.52, 4.42, 1.96], [1.28, 6.58, 1.95], [-1.19, 2.23, 1.96], [-2.48, 4.39, 1.94], [0.03, 0.02, 2.01], [1.29, 2.22, 1.95], [0.03, 4.4, 1.67], [-1.24, 6.54, 1.97], [5.11, 1.49, 4.01], [3.83, 3.69, 4.0], [2.56, 5.87, 4.02], [0.05, 1.5, 4.03], [-1.2, 3.69, 3.97], [-2.48, 5.86, 4.03], [2.57, 1.48, 4.01], [1.29, 3.69, 3.97], [0.04, 5.85, 3.98], [0.06, 2.97, 6.07], [-1.2, 5.15, 6.06], [1.32, 0.77, 6.09], [2.57, 2.97, 6.06], [1.32, 5.15, 6.06], [3.85, 0.76, 6.06], [5.12, 2.97, 6.05], [3.85, 5.16, 6.06], [6.38, 0.77, 6.07], [1.32, 2.24, 8.13], [0.1, 4.45, 8.13], [2.6, 0.03, 8.13], [3.87, 2.25, 8.07], [2.61, 4.45, 8.13], [5.15, 0.06, 8.12], [6.4, 2.23, 8.12], [-2.46, 4.45, 8.11], [0.07, 0.06, 8.16], [1.35, 3.73, 10.18], [0.15, 5.87, 10.23], [5.15, 1.56, 10.18], [3.93, 3.73, 10.19], [2.6, 5.89, 10.22], [-0.02, 1.56, 10.3], [-1.14, 3.76, 10.1], [-2.46, 5.86, 10.28], [6.13, 0.6, 12.25], [5.37, 3.15, 12.17], [3.88, 5.08, 12.27], [1.06, 0.85, 12.33], [3.29, 1.96, 12.72], [2.67, 1.52, 10.42]]}, "notes_on_the_results": {"doubts": ["For Se as an interstitial, or on a site beside an interstitial Cu atom, at the interface: its highest hop along [-101] moves 3 atoms at once, by 6.2 Å in all, in a cell only 7.6 Å wide, so its barrier may depend on that width.", "For Se as an interstitial, or on a site beside an interstitial Cu atom, at the interface: its highest hop along [1-21] moves 3 atoms at once, by 6.2 Å in all, in a cell only 7.6 Å wide, so its barrier may depend on that width."]}, "run_times": ["search for forms and paths on the learned potential PET-MAD, 17 runs (107 to 117 atoms): 3 to 1,559 s each on 8 vCPUs (AMD EPYC, Intel Xeon).", "search for forms and paths on the learned potential PET-MAD, 2 runs (115 to 117 atoms): 792 to 1,636 s each on 16 vCPUs (AMD EPYC, Intel Xeon).", "force constants on the learned potential PET-MAD, from which DFT's optimiser starts, 13 runs (115 to 117 atoms): 44 to 184 s each on 8 vCPUs (AMD EPYC).", "r²SCAN relaxations of forms, paths and saddles in the DFT code, 15 runs (115 to 117 atoms): 9 to 96 s each on one H100.", "r²SCAN single point, with a search for lower electronic states, in the DFT code, 19 runs (107 to 117 atoms): 31 to 56 s each on one H100.", "PBEsol stresses of the perfect crystal, for its lattice, in the DFT code (1 atoms): 4 s on 16 vCPUs (AMD EPYC).", "PBEsol single point, with a search for lower electronic states, in the DFT code, 11 runs (107 to 117 atoms): 20 to 30 s each on one H100.", "RPBE stresses of the perfect crystal, for its lattice, in the DFT code (1 atoms): 5 s on 16 vCPUs (AMD EPYC).", "RPBE single point, with a search for lower electronic states, in the DFT code, 11 runs (107 to 117 atoms): 20 to 33 s each on one H100.", "r²SCAN single point, with a search for lower electronic states, in the DFT code (116 atoms): 39 s on one H200.", "PBEsol single point, with a search for lower electronic states, in the DFT code (116 atoms): 24 s on one H200.", "RPBE single point, with a search for lower electronic states, in the DFT code (116 atoms): 19 s on one H200.", "r²SCAN relaxations of forms, paths and saddles in the DFT code, 4 runs (107 to 108 atoms): 268 to 636 s each on 8 vCPUs (AMD EPYC 9755)."]}